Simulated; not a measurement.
{"formula": "YInSnBr6", "space_group": "P312", "property": "band gap", "method": {"name": "HSE06, without phonons or spin–orbit coupling, but for the values that name the coupling", "program": "dft", "known_error": "In our tests on 31 oxides and halides of Zn, Cd, Ga, In, Ge, Sn or Sb, HSE06's gap was nearly always narrower than the measured one, by 0.55 eV on average."}, "notes": ["The change that spin–orbit coupling makes to the gap is from HSE06 made self-consistent with it."], "structure": {"cell": {"a": 7.464, "c": 6.734}, "sites": [["Y", "1a", 0, 0, 0], ["In", "1d", "1/3", "2/3", 0.5], ["Sn", "1e", "2/3", "1/3", 0], ["Br", "6l", 0.3166, 0.0241, 0.2416]], "relaxed_in": "r²SCAN+rVV10", "starting_structure": "a calculated one from the Alexandria database"}, "values": {"band_gap_eV": 3.44, "gap_type": "indirect", "valence_top_at": "Γ", "conduction_bottom_at": "K", "least_direct_gap_eV": 3.54, "least_direct_gap_at": "Γ", "band_gap_with_spin_orbit_eV": 3.29, "least_direct_gap_with_spin_orbit_eV": 3.47}, "ground_state": {"method": "r²SCAN+rVV10", "program": "dft", "energy_above_hull_meV_per_atom": 37, "band_gap_eV": 3.02, "band_gap_with_spin_orbit_eV": 2.86, "magnetic_order": "none"}, "run_times": {"this_property": ["HSE06 single point with band energies, 2 runs (9 atoms): 9 s (12 k-points, bands at 3 k-points) and 16 s (3×3×3 k-mesh, bands at 6 k-points) on 16 vCPUs (AMD EPYC).", "HSE06+SOC single point with band energies (9 atoms, 12 k-points, bands at 3 k-points): 65 s on 16 vCPUs (AMD EPYC).", "Together these used 24 vCPU-minutes."]}}